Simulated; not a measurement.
{"formula": "LaPtAl", "space_group": "Pnma", "property": "shifts of the vibrations at Γ with pressure", "method": {"name": "harmonic modes at Γ, from force constants by perturbation theory in r²SCAN, in cells with 2% less and more volume, with the shape and atoms relaxed", "program": "The DFT code, with our own scripts for the modes and their slopes", "known_error": "In our only test on a metal, Sb, the slope was nearly twice the measured one, while in 14 insulators without moments, half of 62 measured slopes, all under 10 cm⁻¹ per GPa, were met within 0.4."}, "notes": ["A Grüneisen parameter is −d ln ν/d ln V, and a slope is that times the frequency over the bulk modulus, both at zero pressure and 0 K.", "Under 50 cm⁻¹ neither a Grüneisen parameter nor a slope counts as a value, since a small error in the forces can change them much.", "In our tests, two codes' Grüneisen parameters differed by up to 0.15 for lines above 170 cm⁻¹, and mostly by up to 0.4 for those from 90 to 150, and none under 90 was compared. For a line near 90 cm⁻¹ that pressure softens fast, they were −5.9 and −4.4.", "In our tests on 20 non-magnetic metals in r²SCAN, 1.5 times the k-points along each axis changed the highest line's Grüneisen parameter by 3% or less in 18, and by 10 and 14% in the other two.", "The k-points can move a metal's low modes far: in our tests a denser mesh raised one by half in one metal, and made a large imaginary one real in another.", "The values leave out spin–orbit coupling."], "caution": "Some of these results are doubtful; see the notes after them.", "values": {"highest_mode_slope_cm-1_per_GPa": 4.4, "highest_mode_gruneisen_parameter": 1.61, "least_gruneisen_parameter_of_modes_from_50_cm-1": 1.1, "modes": [{"frequency_cm-1": 45, "symmetry": "Ag", "allowed_in": "Raman", "gruneisen_parameter": null, "slope_cm-1_per_GPa": null, "kinetic_energy_and_motion": "Pt 66%, La 31%"}, {"frequency_cm-1": 68, "symmetry": "B3g", "allowed_in": "Raman", "gruneisen_parameter": 2.6, "slope_cm-1_per_GPa": 1.8, "kinetic_energy_and_motion": "Pt 95%"}, {"frequency_cm-1": 69, "symmetry": "B1g", "allowed_in": "Raman", "gruneisen_parameter": 2.6, "slope_cm-1_per_GPa": 1.8, "kinetic_energy_and_motion": "Pt 78%, La 21%"}, {"frequency_cm-1": 69, "symmetry": "B1u", "allowed_in": "infrared", "gruneisen_parameter": 2.3, "slope_cm-1_per_GPa": 1.6, "kinetic_energy_and_motion": "Pt 80%, La 16%"}, {"frequency_cm-1": 73, "symmetry": "Ag", "allowed_in": "Raman", "gruneisen_parameter": 1.1, "slope_cm-1_per_GPa": 0.8, "kinetic_energy_and_motion": "Pt 92%"}, {"frequency_cm-1": 74, "symmetry": "Au", "allowed_in": "neither Raman nor infrared", "gruneisen_parameter": 2.2, "slope_cm-1_per_GPa": 1.7, "kinetic_energy_and_motion": "Pt 84%"}, {"frequency_cm-1": 77, "symmetry": "B3u", "allowed_in": "infrared", "gruneisen_parameter": 1.9, "slope_cm-1_per_GPa": 1.5, "kinetic_energy_and_motion": "Pt 63%, La 35%"}, {"frequency_cm-1": 82, "symmetry": "Ag", "allowed_in": "Raman", "gruneisen_parameter": 1.6, "slope_cm-1_per_GPa": 1.3, "kinetic_energy_and_motion": "La 82%, Pt 17%"}, {"frequency_cm-1": 84, "symmetry": "B2g", "allowed_in": "Raman", "gruneisen_parameter": 1.6, "slope_cm-1_per_GPa": 1.4, "kinetic_energy_and_motion": "Pt 64%, La 33%"}, {"frequency_cm-1": 86, "symmetry": "Au", "allowed_in": "neither Raman nor infrared", "gruneisen_parameter": 1.9, "slope_cm-1_per_GPa": 1.7, "kinetic_energy_and_motion": "La 85%, Pt 15%"}, {"frequency_cm-1": 86, "symmetry": "B2g", "allowed_in": "Raman", "gruneisen_parameter": 1.5, "slope_cm-1_per_GPa": 1.3, "kinetic_energy_and_motion": "Pt 81%, La 18%"}, {"frequency_cm-1": 91, "symmetry": "B3u", "allowed_in": "infrared", "gruneisen_parameter": 2.3, "slope_cm-1_per_GPa": 2.1, "kinetic_energy_and_motion": "La 79%"}, {"frequency_cm-1": 98, "symmetry": "B2u", "allowed_in": "infrared", "gruneisen_parameter": 2.7, "slope_cm-1_per_GPa": 2.7, "kinetic_energy_and_motion": "La 54%, Pt 44%"}, {"frequency_cm-1": 101, "symmetry": "B1g", "allowed_in": "Raman", "gruneisen_parameter": 1.8, "slope_cm-1_per_GPa": 1.9, "kinetic_energy_and_motion": "La 72%, Pt 22%"}, {"frequency_cm-1": 103, "symmetry": "B1u", "allowed_in": "infrared", "gruneisen_parameter": 1.6, "slope_cm-1_per_GPa": 1.6, "kinetic_energy_and_motion": "La 58%, Pt 38%"}, {"frequency_cm-1": 110, "symmetry": "B3u", "allowed_in": "infrared", "gruneisen_parameter": 2.0, "slope_cm-1_per_GPa": 2.2, "kinetic_energy_and_motion": "Pt 64%, La 36%"}, {"frequency_cm-1": 115, "symmetry": "B3g", "allowed_in": "Raman", "gruneisen_parameter": 1.1, "slope_cm-1_per_GPa": 1.3, "kinetic_energy_and_motion": "La 95%"}, {"frequency_cm-1": 121, "symmetry": "B2g", "allowed_in": "Raman", "gruneisen_parameter": 1.1, "slope_cm-1_per_GPa": 1.3, "kinetic_energy_and_motion": "La 68%, Pt 25%"}, {"frequency_cm-1": 123, "symmetry": "B1u", "allowed_in": "infrared", "gruneisen_parameter": 1.7, "slope_cm-1_per_GPa": 2.2, "kinetic_energy_and_motion": "La 74%, Pt 24%"}, {"frequency_cm-1": 127, "symmetry": "Ag", "allowed_in": "Raman", "gruneisen_parameter": 1.6, "slope_cm-1_per_GPa": 2.1, "kinetic_energy_and_motion": "La 76%, Pt 21%"}, {"frequency_cm-1": 131, "symmetry": "B2g", "allowed_in": "Raman", "gruneisen_parameter": 1.3, "slope_cm-1_per_GPa": 1.8, "kinetic_energy_and_motion": "La 70%, Pt 29%"}, {"frequency_cm-1": 211, "symmetry": "Au", "allowed_in": "neither Raman nor infrared", "gruneisen_parameter": 1.89, "slope_cm-1_per_GPa": 4.1, "kinetic_energy_and_motion": "Al 99%"}, {"frequency_cm-1": 213, "symmetry": "B2u", "allowed_in": "infrared", "gruneisen_parameter": 2.03, "slope_cm-1_per_GPa": 4.4, "kinetic_energy_and_motion": "Al 91%"}, {"frequency_cm-1": 220, "symmetry": "B3g", "allowed_in": "Raman", "gruneisen_parameter": 2.0, "slope_cm-1_per_GPa": 4.5, "kinetic_energy_and_motion": "Al 97%"}, {"frequency_cm-1": 237, "symmetry": "B1g", "allowed_in": "Raman", "gruneisen_parameter": 1.63, "slope_cm-1_per_GPa": 4.0, "kinetic_energy_and_motion": "Al 93%"}, {"frequency_cm-1": 243, "symmetry": "B1u", "allowed_in": "infrared", "gruneisen_parameter": 1.78, "slope_cm-1_per_GPa": 4.4, "kinetic_energy_and_motion": "Al 91%"}, {"frequency_cm-1": 244, "symmetry": "B3u", "allowed_in": "infrared", "gruneisen_parameter": 1.73, "slope_cm-1_per_GPa": 4.3, "kinetic_energy_and_motion": "Al 92%"}, {"frequency_cm-1": 251, "symmetry": "Ag", "allowed_in": "Raman", "gruneisen_parameter": 1.85, "slope_cm-1_per_GPa": 4.8, "kinetic_energy_and_motion": "Al 99%"}, {"frequency_cm-1": 254, "symmetry": "Ag", "allowed_in": "Raman", "gruneisen_parameter": 1.65, "slope_cm-1_per_GPa": 4.3, "kinetic_energy_and_motion": "Al 92%"}, {"frequency_cm-1": 258, "symmetry": "B2g", "allowed_in": "Raman", "gruneisen_parameter": 1.67, "slope_cm-1_per_GPa": 4.4, "kinetic_energy_and_motion": "Al 97%"}, {"frequency_cm-1": 263, "symmetry": "B1u", "allowed_in": "infrared", "gruneisen_parameter": 1.73, "slope_cm-1_per_GPa": 4.7, "kinetic_energy_and_motion": "Al 92%"}, {"frequency_cm-1": 265, "symmetry": "B3u", "allowed_in": "infrared", "gruneisen_parameter": 1.62, "slope_cm-1_per_GPa": 4.4, "kinetic_energy_and_motion": "Al 92%"}, {"frequency_cm-1": 267, "symmetry": "B2g", "allowed_in": "Raman", "gruneisen_parameter": 1.61, "slope_cm-1_per_GPa": 4.4, "kinetic_energy_and_motion": "Al 92%"}], "bulk_modulus_GPa": 97, "percent_change_of_axes_for_1_percent_of_volume": {"a": 0.27, "b": 0.32, "c": 0.41}}, "structure": {"cell": {"a": 7.303, "b": 4.569, "c": 7.828}, "sites": [["La", "4c", 0.0384, 0.25, 0.1754], ["Pt", "4c", 0.2879, 0.25, 0.8823], ["Al", "4c", 0.1386, 0.25, 0.5661]], "relaxed_in": "r²SCAN", "starting_structure": "a calculated one from the Materials Project"}, "ground_state": {"method": "r²SCAN", "program": "dft", "energy_above_hull_meV_per_atom": 0, "magnetic_order": "none"}, "notes_on_the_results": {"notes": ["If it's really a metal, free electrons largely hide the infrared lines.", "A separate calculation of its harmonic spectrum, by frozen waves, found no imaginary mode at its own wavevectors."]}, "run_times": {"this_property": ["r²SCAN relaxation in a fixed cell, 8 runs (12 atoms, 320 k-points): from 12 s (2 steps) to 28 s (5 steps) on 16 vCPUs (AMD EPYC), summing to 2.6 min.", "r²SCAN DFPT Γ-point phonons with their ground state, 3 runs (12 atoms, 320 k-points): 13 to 16 min each on 16 vCPUs (AMD EPYC), summing to 44 min.", "Together these used 13 vCPU-hours."]}}